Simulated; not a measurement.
{"formula": "HfZrCSb", "space_group": "P-6m2", "property": "optical response and colour of a metal", "method": {"name": "r²SCAN", "program": "dft", "known_error": "In our tests on 21 metals, its reflectance near 633 nm missed the measured one by 4 percentage points in the median, but by 19 to 28 in copper, TiN and AuAl₂, and in an earlier test by 38 in VN."}, "notes": ["The spectrum is that of independent particles, without local fields or spin–orbit coupling. The free electrons' damping isn't calculated, but taken as 0.1 eV. The transitions between bands are smeared by 0.1 eV, and their lifetimes, which would smooth peaks and dips, are left out.", "A reflectance is a flat surface's at normal incidence, and the colour is that of its mirror reflection in daylight. They and ε are means over polarisations. The film is free-standing and has that mean ε, and the sunlight is AM1.5G. The sphere is far smaller than the wavelength, and a value for a range is a mean over photon energy.", "The lowest plasmon is taken as the first energy at which ε₁ rises through zero with an ε₂ under 2, or under 5 if that zero is sharp. The strongest peak of energy loss can lie far higher. Over 8 eV ε₁ often grazes zero, so the plasmon can be many eV wide, and another zero could have counted. Its energy hasn't been tested against measurement."], "structure": {"cell": {"a": 3.442, "c": 13.791}, "sites": [["Hf", "2g", 0, 0, 0.3391], ["Zr", "2h", "1/3", "2/3", 0.164], ["C", "2i", "2/3", "1/3", 0.2554], ["Sb", "1a", 0, 0, 0], ["Sb", "1d", "1/3", "2/3", 0.5]], "relaxed_in": "r²SCAN", "starting_structure": "a calculated one from the Open Quantum Materials Database"}, "values": {"unscreened_plasma_energy_of_free_electrons_eV": 4.81, "least_unscreened_plasma_energy_over_polarisations_eV": 3.59, "polarisation_of_plasmon_and_onset": "across c", "lowest_plasmon_eV": 18.59, "interband_onset_eV": null, "reflectance_percent": {"450 nm": 44, "550 nm": 52, "633 nm": 58, "650 nm": 58}, "permittivity_at_633_nm": {"ε1": -4.9, "ε2": 20}, "interband_ε2": {"0.5 eV": 36, "0.75 eV": 34, "1 eV": 27, "1.25 eV": 24, "1.5 eV": 23, "2 eV": 18, "3 eV": 13, "5 eV": 12}, "plasmonic_quality_−ε1/ε2_at_633_nm": 0.25, "colour_CIELAB": {"L*": 77, "a*": 5, "b*": 8, "C*": 10}, "sunlight_absorbed_by_an_opaque_piece_percent": 43, "daylight_through_a_10_nm_film_percent": 33, "width_of_hyperbolic_range_eV": 0.0, "absorption_of_a_small_sphere_in_water_um2_per_um3": {"400 to 700 nm": 17, "700 to 1350 nm": 5.6}, "mean_interband_ε2_from_800_to_2500_nm": 28}, "ground_state": {"method": "r²SCAN", "program": "dft", "energy_above_hull_meV_per_atom": 81, "magnetic_order": "none"}, "notes_on_the_results": {"notes": ["The free electrons' plasma energy is 4.81 eV (5.3 across c and 3.6 along c). The plasmon is given for light polarised across c, where the crystal conducts best. That polarisation's ε₁ first rises through zero at 2.62 eV, but with an ε₂ of 11 that is too damped to count as a plasmon. The lowest zero that is sharp, or has little loss, is the plasmon at 18.59 eV.", "Up to 8 eV, the mean ε₂ of the transitions between bands has a local peak of 14 at 2.9 eV. For light polarised across c, the ε₂ of the transitions between bands is already over 1 at 0.3 eV, the lowest energy that is looked at, so no onset is given. A clear window, in which it stays under 1 just above the plasmon, is looked for only where the plasmon lies under 5 eV.", "At 633 nm, by axis, ε is −8.8 + 21i across c and 2.9 + 17i along c. Depending on the polarisation, it reflects 64% across c and 48% along c, a contrast of 16 points.", "The absorption of a small sphere of it in water has no strong, clear peak between 0.5 and 5 eV, but rises to 41 μm² per μm³ by 5 eV. The sphere's plasmon needs ε₁ near −3.5 and a small ε₂.", "From 1.08 eV to 2.61 eV, ε₁ is negative for one polarisation and positive for another, and that is the widest of several such stretches. But to count as hyperbolic it has to be larger in size than ε₂ in both, and no such range is 0.05 eV wide. Within that stretch it comes nearest at 2.26 eV, where ε is −6.4 + 12i across c and 5.6 + 10i along c."]}, "run_times": {"this_property": ["r²SCAN single point with independent-particle optics (8 atoms, 676 k-points, 121 bands, k·p interpolation between the k-points): 2.9 min on 4 vCPUs (Intel Xeon)."]}}